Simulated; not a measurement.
{"formula": "PrCd", "space_group": "Pm-3m", "property": "shifts of the vibrations at Γ with pressure", "method": {"name": "harmonic modes at Γ, from force constants by displacements in r²SCAN, in cells with 2% less and more volume, with the shape and atoms relaxed, in the same magnetic order", "program": "Our DFT code, with our own scripts for the modes and their slopes", "known_error": "In our only test on a metal, Sb, the slope was nearly twice the measured one, while in 14 insulators without moments, half of 62 measured slopes, all under 10 cm⁻¹ per GPa, were met within 0.4."}, "notes": ["A Grüneisen parameter is −d ln ν/d ln V, and a slope is that times the frequency over the bulk modulus, both at zero pressure and 0 K.", "In our tests, two codes' Grüneisen parameters differed by up to 0.15 for lines above 170 cm⁻¹, and mostly by up to 0.4 for those from 90 to 150, and none under 90 was compared. For a line near 90 cm⁻¹ that pressure softens fast, they were −5.9 and −4.4.", "In our tests on 20 non-magnetic metals in r²SCAN, 1.5 times the k-points along each axis changed the highest line's Grüneisen parameter by 3% or less in 18, and by 10 and 14% in the other two.", "The k-points can move a metal's low modes far: in our tests a denser mesh raised one by half in one metal, and made a large imaginary one real in another.", "Our tests of these vibrations against measurement had no crystal with a partly filled 4f shell in the core.", "The remaining notes are on the crystal's structure and ground state.", "Pr is calculated as trivalent, with its 4f electrons held in the core, so their moment and levels are left out. Its PAW file is pslibrary's, regenerated with an added f projector that was set by agreement with VASP."], "caution": "Some of these results are doubtful; see the notes after them.", "values": {"highest_mode_slope_cm-1_per_GPa": 4.3, "highest_mode_gruneisen_parameter": 2.1, "least_gruneisen_parameter_of_modes_from_50_cm-1": 2.1, "modes": [{"frequency_cm-1": 104, "symmetry": "T1u", "allowed_in": "infrared", "gruneisen_parameter": 2.1, "slope_cm-1_per_GPa": 4.3, "kinetic_energy_and_motion": "Cd 56%, Pr 44%"}], "bulk_modulus_GPa": 50}, "structure": {"cell": {"a": 3.871}, "sites": [["Pr", "1a", 0, 0, 0], ["Cd", "1b", 0.5, 0.5, 0.5]], "relaxed_in": "r²SCAN", "starting_structure": "a measured one from the Crystallography Open Database"}, "ground_state": {"method": "r²SCAN", "program": "our DFT code", "energy_above_hull_meV_per_atom": 0, "magnetic_order_without_4f_moments": "ferromagnetic"}, "notes_on_the_results": {"notes": ["If it's really a metal, free electrons largely hide the infrared lines.", "A separate calculation of its harmonic spectrum, by frozen waves, found no imaginary mode at its own wavevectors.", "The remaining notes are on the crystal's structure and ground state.", "DFT often gives a metal weak moments, outside its 4f shells, that the real one lacks, so this one's may not be real. In the real crystal, ordered 4f spins can induce such weak moments, and set their order."]}, "run_times": {"this_property": ["Our DFT code, r²SCAN relaxation in a fixed cell, 3 runs (2 atoms, 3,456 k-points, spin-polarised, 1 step): 13 to 18 s each on 4 vCPUs (AMD EPYC), summing to 45 s.", "Our DFT code, r²SCAN finite-difference Γ-point phonons with their ground state, 3 runs (2 atoms, 3,456 k-points, spin-polarised): 24 to 34 s each on 16 vCPUs (Intel Xeon), summing to 88 s.", "Together these used 26 vCPU-minutes."]}}